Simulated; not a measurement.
{"formula": "YAu2", "space_group": "I4/mmm", "property": "relaxed structure and ground state", "method": {"name": "RPBE", "program": "dft", "in_general": "The crystal is relaxed with density functional theory in a plane-wave PAW code, using RPBE, a GGA functional, with spin. DFT starts from a learned potential's guess (PET-MAD or PET-OMat) where that lies near the starting structure, and from the starting structure too where the guess goes far. A few collinear magnetic orders are tried wherever a moment survives, and the relaxation keeps the starting symmetry unless such an order lowers it. All this is at 0 K, for perfectly ordered crystals, without zero-point energy, spin–orbit coupling, a Hubbard U or long-range dispersion forces."}, "values": {"volume_Å3_per_atom": 21.92, "density_g_per_cm3": 12.19, "formation_energy_eV_per_atom": -0.865, "band_gap_eV": 0.0, "magnetic_order": "none"}, "structure": {"cell": {"a": 3.79, "c": 9.155}, "sites": [["Y", "2a", 0, 0, 0], ["Au", "4e", 0, 0, 0.3356]], "relaxed_in": "RPBE", "starting_structure": "a calculated one from the Materials Project", "before_relaxation": {"space_group": "I4/mmm", "cell": {"a": 3.723, "c": 9.031}, "sites": [["Y", "2a", 0, 0, 0], ["Au", "4e", 0, 0, 0.3349]]}}, "notes_on_the_results": {"notes": ["Relaxed YAu₂: space group I4/mmm, 3 atoms in the primitive cell, 21.92 Å³ per atom, 12.19 g/cm³", "Neighbours: Y has 10 Au at 3.07 Å. Au has 5 Au (1 at 3.01 and 4 at 3.11 Å) and 5 Y at 3.07 Å. The shortest Y–Y distance is 3.79 Å.", "Formation energy: −0.865 eV per atom, from hcp Y (space group P6_3/mmc) and fcc Au (space group Fm-3m).", "Magnetism: no moments. No lower state came from starting with parallel spins.", "Band gap (RPBE): none, so it is a metal. The density of states at the Fermi level, averaged over about 0.1 eV, is 0.38 per eV per atom."]}, "run_times": {"this_calculation": ["RPBE single point, 4 runs (3 atoms): from 3 s (147 k-points, spin-polarised) to 6 s (512 k-points, spin-polarised, light settings) on 4 vCPUs (AMD EPYC), summing to 16 s.", "RPBE relaxation, 2 runs (3 atoms): 5 s (576 k-points, 5 steps) and 11 s (3,200 k-points, 4 steps) on 4 vCPUs (AMD EPYC).", "RPBE single point with band energies (3 atoms, 864 k-points, bands at 284 k-points): 5 s on 4 vCPUs (AMD EPYC).", "Together these used 2.5 vCPU-minutes."]}}